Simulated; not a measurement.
{"formula": "Mg4InSn", "space_group": "P4/mmm", "property": "electric field gradients and quadrupole couplings", "method": {"name": "r²SCAN", "program": "dft", "known_error": "In our tests on 74 crystals, 83 quadrupole couplings of various elements lay typically 10% from the measured ones, and within 25% four times in five, though small ones can be far off."}, "notes": ["The gradients are for atoms at rest. Vzz is the tensor's principal value of largest size. A coupling is the size of eQVzz/h, for the isotope's tabulated quadrupole moment Q (Stone, IAEA, INDC(NDS)-0833, 2021).", "Spin–orbit coupling is left out, which can move the gradients at and beside In and Sn. In our tests it moved some heavy elements' by next to nothing, and Bi's in Bi₂Se₃ by over half."], "caution": "Some of these results are doubtful; see the notes after them.", "structure": {"cell": {"a": 4.742, "c": 6.913}, "sites": [["Mg", "4i", 0, 0.5, 0.2496], ["In", "1a", 0, 0, 0], ["Sn", "1d", 0.5, 0.5, 0.5]], "relaxed_in": "r²SCAN", "starting_structure": "a calculated one from the Alexandria database"}, "values": {"sites": {"Mg": {"Vzz_1e21_V_per_m2": -0.07, "asymmetry": 0.09, "isotope": "25Mg", "quadrupole_coupling_size_MHz": 0.351, "highest_NQR_line_MHz": 0.105}, "In": {"Vzz_1e21_V_per_m2": -6.82, "asymmetry": 0.0, "Vzz_axis": "along c", "isotope": "115In", "quadrupole_coupling_size_MHz": 127, "highest_NQR_line_MHz": 21.2}, "Sn": {"Vzz_1e21_V_per_m2": 1.17, "asymmetry": 0.0}}}, "ground_state": {"method": "r²SCAN", "program": "dft", "energy_above_hull_meV_per_atom": 38, "magnetic_order": "none"}, "notes_on_the_results": {"notes": ["By Löwdin's projections, In's p orbital along the axis of Vzz holds 1.41 electrons, and the two across it 1.27 each on average. These counts move charge from anions to cations, so they compare only between sites with like neighbours, and to about 0.03 electron. In our tests an imbalance of under 0.2 electron followed the gradient poorly.", "At Mg and Sn, a coarser mesh of k-points may change the gradient by up to a quarter, or by 0.04 × 10²¹ V/m² where it is small."]}, "run_times": {"this_property": ["r²SCAN single point with electric field gradients (6 atoms, 2,592 k-points): 5 s on 16 vCPUs (AMD EPYC).", "r²SCAN single point with electric field gradients (6 atoms, 1,210 k-points): 12 s on 4 vCPUs (AMD EPYC).", "r²SCAN single point (6 atoms, 576 k-points): 11 s on 4 vCPUs (AMD EPYC).", "Together these used 2.9 vCPU-minutes."]}}